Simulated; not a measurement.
{"formula": "Zr2VPd", "space_group": "P4/mmm", "property": "Bader charges", "method": {"name": "r²SCAN, with Bader's analysis of the density", "program": "our DFT code", "known_error": "In our tests on over 100 crystals, our DFT code's and VASP's mean charges of an element differed by 0.01 e in the median, and by about 0.3 e at most, in perchlorates, where our DFT code's match a calculation with all the electrons."}, "notes": ["A Bader charge is not an oxidation state: in a salt it's usually smaller, and in an alloy it also counts how the atoms share the space.", "Our own script averages the atoms' charges, and gives any maximum of the density on a bond between two like atoms of a non-metal or metalloid to those atoms.", "Electrons between the atoms, as in an electride, count as an atom's unless the density has a maximum there.", "The remaining notes are on the crystal's structure and ground state.", "r²SCAN can give a metal moments that are too large, or that the real one lacks, and can choose the wrong order."], "structure": {"cell": {"a": 3.347, "c": 6.627}, "sites": [["Zr", "2g", 0, 0, 0.2463], ["V", "1c", 0.5, 0.5, 0], ["Pd", "1d", 0.5, 0.5, 0.5]], "relaxed_in": "r²SCAN", "starting_structure": "a calculated one from the Alexandria database"}, "values": {"mean_charges_e": {"Zr": 1.0, "V": -0.46, "Pd": -1.53}, "mean_basin_volumes_Å3": {"Zr": 16.6, "V": 18.0, "Pd": 23.1}}, "ground_state": {"method": "r²SCAN", "program": "our DFT code", "energy_above_hull_meV_per_atom": 17, "magnetic_order": "antiferromagnetic"}, "run_times": {"this_property": ["Our DFT code, r²SCAN single point with Bader charges (8 atoms, 1,452 k-points, spin-polarised): 38 s on 16 vCPUs (Intel Xeon)."]}}